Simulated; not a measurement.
{"property": "adsorption energy beyond DFT", "adsorbate": "HfCl4", "adsorbate_name": "hafnium tetrachloride", "adsorbate_formula": "Cl4Hf", "surface": "bare hexagonal La₂O₃(0001)", "series": ["Adsorption of compounds of Hf on bare hexagonal La₂O₃(0001), changing the ligands", "Adsorption of the compounds MCl4 on bare hexagonal La₂O₃(0001), changing the central atom M", "Adsorption of HfCl4 on bare oxides, changing the oxide", "Adsorption of HfCl4 on hexagonal La₂O₃(0001), changing how the surface is ended"], "definition": "The energy of the slab with one adsorbate, less those of the relaxed clean slab and the free adsorbate, so that a negative one means binding. It has no zero-point, thermal or spin–orbit term.", "slab": "The slab was cut from the bulk crystal, with 2 layers of five planes, of which the lowest is held. Its back is bare and relaxed. Its cell has 54 O and 36 La, and one adsorbate on one side, which is 0.83 per nm².", "structures": "A value beyond DFT is from single points on r²SCAN+rVV10's lattice and structures, and not at its own minimum. The structure with the adsorbate is the lowest found in which it stays whole, from poses that learned potentials proposed. Its Hf is bonded to 1 O of the surface; 2 of its Cl are each bonded to 1 La of the surface; 1 of its Cl is bonded to 2 La of the surface. Within the slab 1 La–O bond formed.", "methods": {"RPA": "Exact exchange and the RPA's correlation on PBEsol's orbitals, with PAW, cutoffs of 570 eV for the orbitals and 200 eV for the response, and the DFT code's own corrections for that cutoff and for the mesh. It takes the whole slab, without spin, in a cell 24 Å high, with the Γ point, and the free adsorbate in a box. rSE adds renormalised single excitations.", "the functionals": "Plane-wave PAW DFT, with a dipole correction and Gaussian smearing of 0.01 eV, extrapolated to none. r²SCAN+rVV10 relaxed the slabs at a cutoff of 570 eV with the Γ point. rev-vdW-DF2, RPBE-D3, HSE06-D3 and ωB97M-V are self-consistent single points on those structures, at 510 eV (570 for ωB97M-V). D3 is the dftd3 library's, with zero damping for RPBE and Becke–Johnson damping for HSE06. The free adsorbate is in a box, at Γ. The DFT code's cutoffs are the middle of a smooth edge, and its single points have its search for lower electronic states. The slab's runs have no spin, and that with the adsorbate was tested for a magnetic state."}, "known_errors": {"beyond DFT": "This sort of face and adsorbate is unchecked against measurements. Against 13 measured energies of small molecules on bare TiO₂, RPA+rSE erred by 0.23 eV (29%) on average, nearly all by binding too strongly, which missed our marks; RPA erred by 0.06 eV (8%) on average, which met our marks; r²SCAN+rVV10 erred by 0.14 eV (18%) in the same cases. rSE can overshoot in bonds to a metal with an empty d shell. In 76 adsorptions on covalent faces, mostly weak ones (with a median of 0.4 eV), correcting a cluster to CCSD(T) moved RPA+rSE by 0.03 eV (6%) on average, and the RPA alone lay 0.09 eV (17%) from the result. In tests of convergence alone, a finer mesh or a higher response cutoff moved the RPA by 0.01 eV (1%) on average.", "the functionals": "Against 25 measured energies of small molecules on bare MgO, TiO₂ and ZnO, r²SCAN+rVV10 passed our check. It missed them by 0.12 eV on average (20% of their mean), always binding too strongly, and changes between like cases by 0.08 eV (23%). The other methods' errors in the energies were 9% in rev-vdW-DF2, 17% in RPBE-D3, 24% in HSE06-D3 and 19% in ωB97M-V. None of those adsorbates had Cl or Hf, so this case counts as unchecked. In 76 adsorptions of molecules on silicon and, less often, its oxide and nitride, mostly weak ones, the mean differences from our values corrected to CCSD(T) were 8% (0.05 eV) for r²SCAN+rVV10, 10% for rev-vdW-DF2, 12% for ωB97M-V, 15% for RPBE-D3 and 17% for HSE06-D3. In 70 random cases, two searches that were at least as thorough as this one differed by over 0.05 eV in five (by up to 1.2 eV, or about 50%), and in a sixth only one of them found a minimum with the molecule whole. So a lower structure is missed in a few per cent or more. In 25 cases, 1.3 to 2 times the area moved the energy by 0.02 eV on average (1%), and 0.19 at most. In 27 cases on nine crystalline faces, a slab half as thick again moved it by 0.01 eV on average (1%) and 0.08 at most, but on rutile TiO₂(110) the thickness moved it by up to 0.3 eV (12%)."}, "adsorption_energy_eV": {"RPA+rSE": -2.68, "RPA": -2.7, "r²SCAN+rVV10": -2.9, "rev-vdW-DF2": -2.43, "RPBE-D3": -2.16, "HSE06-D3": -3.36, "ωB97M-V": -2.97}, "agreement": "All the methods agree on the sign.", "parts_of_RPA+rSE_eV": {"without_correlation": -1.64, "RPA_correlation": -1.06, "single_excitations": 0.02}, "structure": {"about": "In Å, from the slab's nearest atom, with z along the outward normal.", "cell_ang": [[11.786, 0.0, 0.0], [-5.893, 10.207, 0.0], [0.0, 0.0, 31.0]], "adsorbate": ["Hf -0.15 0.11 1.88", "Cl -2.59 0.67 1.48", "Cl 0.25 2.44 2.24", "Cl -0.92 -1.92 2.83", "Cl 2.16 -0.53 2.15"], "nearest_atoms_of_the_slab": ["O 0.00 0.00 0.00", "O -3.99 0.12 -1.25", "La 2.08 -1.04 -0.98", "La -2.00 -1.08 -1.13", "La 0.01 2.48 -1.00", "O 4.01 0.11 -0.48", "La -3.89 2.47 -0.99", "O 2.02 3.53 -0.60", "O -1.94 3.59 -0.45", "O -1.96 -3.27 -0.44", "O 1.97 -3.29 -0.51"]}, "run_times": ["the RPA on PBEsol's orbitals, in the DFT code, 2 runs (90 to 95 atoms): 57 to 59 s each on one H200.", "the RPA on PBEsol's orbitals, for the free adsorbate, in the DFT code (5 atoms): 23 s on one H100."]}